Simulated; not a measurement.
{"formula": "AsP5", "space_group": "Cm", "property": "Raman spectrum", "method": {"name": "harmonic modes at Γ, from force constants by displacements in r²SCAN+rVV10, and Born charges and Raman tensors by perturbation theory in r²SCAN, with Placzek's formula for a powder's areas at 532 nm and 300 K, off resonance", "program": "The DFT code, with our own scripts for the modes, their symmetries and their areas", "known_error": "In our tests on 40 insulators, half of 110 measured Raman lines were met within 1.4%, and nine in ten within 7%."}, "notes": ["Strongest means of largest area. Widths aren't calculated, and a narrow line may stand taller.", "Only a few kinds of bond are examined in naming a mode's motion, so it may also stretch others.", "Polar modes are given at their transverse frequencies, with only the Raman area that is scattered within about 15 cm⁻¹ of those. Their longitudinal and oblique waves scatter at other frequencies, and are left out of the lines, the total and the shares.", "Stability away from Γ wasn't calculated."], "caution": "Some of these results are doubtful; see the notes after them.", "structure": {"cell": {"a": 10.765, "b": 3.351, "c": 8.118, "beta": 121.87}, "sites": [["As", "2a", 0, 0, 0], ["P", "2a", 0.0369, 0, 0.4886], ["P", "2a", 0.2589, 0, 0.1387], ["P", "2a", 0.4263, 0, 0.7675], ["P", "2a", 0.6025, 0, 0.701], ["P", "2a", 0.7919, 0, 0.3449]], "relaxed_in": "r²SCAN+rVV10", "starting_structure": "a calculated one from the Alexandria database"}, "values": {"lines_allowed_by_symmetry": 15, "strongest_line_cm-1": null, "strongest_line_percent_of_area": null, "strongest_line_efficiency_1e-9_per_cm_per_sr": null, "total_efficiency_1e-9_per_cm_per_sr": null, "lines": [{"frequency_cm-1": 87, "symmetry": "A′", "area_percent_of_strongest": null, "kinetic_energy_and_motion": "P 87%"}, {"frequency_cm-1": 129, "symmetry": "A″", "area_percent_of_strongest": null, "kinetic_energy_and_motion": "P 63%, As 37%"}, {"frequency_cm-1": 134, "symmetry": "A′", "area_percent_of_strongest": null, "kinetic_energy_and_motion": "P 66%, As 34%"}, {"frequency_cm-1": 159, "symmetry": "A″", "area_percent_of_strongest": null, "kinetic_energy_and_motion": "P 94%"}, {"frequency_cm-1": 173, "symmetry": "A′", "area_percent_of_strongest": null, "kinetic_energy_and_motion": "P 64%, As 36%"}, {"frequency_cm-1": 212, "symmetry": "A′", "area_percent_of_strongest": null, "kinetic_energy_and_motion": "P 96%"}, {"frequency_cm-1": 325, "symmetry": "A′", "area_percent_of_strongest": null, "kinetic_energy_and_motion": "P 77%, As 23%; stretches As–P"}, {"frequency_cm-1": 350, "symmetry": "A″", "area_percent_of_strongest": null, "kinetic_energy_and_motion": "P 76%, As 24%; stretches As–P"}, {"frequency_cm-1": 370, "symmetry": "A′", "area_percent_of_strongest": null, "kinetic_energy_and_motion": "P 81%, As 19%; stretches As–P"}, {"frequency_cm-1": 400, "symmetry": "A″", "area_percent_of_strongest": null, "kinetic_energy_and_motion": "P 100%; stretches P–P"}, {"frequency_cm-1": 409, "symmetry": "A′", "area_percent_of_strongest": null, "kinetic_energy_and_motion": "P 96%; stretches P–P"}, {"frequency_cm-1": 419, "symmetry": "A″", "area_percent_of_strongest": null, "kinetic_energy_and_motion": "P 100%; stretches P–P"}, {"frequency_cm-1": 431, "symmetry": "A′", "area_percent_of_strongest": null, "kinetic_energy_and_motion": "P 99%; stretches P–P"}, {"frequency_cm-1": 461, "symmetry": "A′", "area_percent_of_strongest": null, "kinetic_energy_and_motion": "P 100%; stretches P–P"}, {"frequency_cm-1": 478, "symmetry": "A′", "area_percent_of_strongest": null, "kinetic_energy_and_motion": "P 99%; stretches P–P"}], "optical_modes_by_where_symmetry_allows_them": {"Raman and infrared": "10A′ + 5A″"}, "mean_electronic_permittivity": 11.85}, "ground_state": {"method": "r²SCAN+rVV10", "program": "dft", "energy_above_hull_meV_per_atom": 30, "magnetic_order": "none"}, "notes_on_the_results": {"notes": ["In r²SCAN+rVV10 the least direct gap is only 0.40 eV, under our limit of 0.7 eV, below which a response of third order depends strongly on the gap, and may not be converged. So the lines' areas are unsettled, and nothing that rests on them counts as a value.", "By the unsettled areas, the line of largest area, at 134 cm⁻¹ and of symmetry A′, has an efficiency of 50615 × 10⁻⁹ per cm and steradian, and 41% of the area of all the transverse lines. Together, they have 122211 × 10⁻⁹ per cm and steradian.", "In the vibration at 134 cm⁻¹, with the largest move of an atom taken as 0.1 Å, the first-order changes of length include 0.00 to +0.02 Å for P–P (2.23 to 2.26 Å long, and changing most at 2.25) and +0.01 to +0.03 Å for As–P (2.33 to 2.39 Å long, and changing most at 2.39).", "For the three strongest lines by the unsettled areas, the sites with at least 15% of the kinetic energy are: As (34%), P1 (30%) and P5 (25%) in the A′ line at 134 cm⁻¹; P2 (26%), P5 (22%), P4 (19%) and P3 (18%) in the A′ line at 87 cm⁻¹; P3 (29%), P1 (28%) and P5 (27%) in the A′ line at 409 cm⁻¹. An element's sites are numbered in the structure's order.", "With a least direct gap of only 0.40 eV in r²SCAN+rVV10, the Raman strengths are rough, and in our test a gap of 1.2 eV gave ZnO the wrong strongest line. They grow fast as a gap narrows, so any error in the gap shows in them, and a laser of 2.33 eV that is near the real gap, or above it, gives other strengths, by resonance.", "The remaining notes are on the crystal's structure and ground state.", "In r²SCAN+rVV10, a gap as narrow as this crystal's is often half the real one, or less."]}, "run_times": {"this_property": ["r²SCAN+rVV10 finite-difference Γ-point phonons with their ground state (6 atoms, 300 k-points): 1.7 min on 16 vCPUs (Intel Xeon).", "r²SCAN DFPT permittivity and Born charges with their ground state (6 atoms, 300 k-points, further k-points of its own for the field's response): 51 s on 16 vCPUs (AMD EPYC).", "r²SCAN DFPT Raman tensors and χ⁽²⁾ with their ground state (6 atoms, 147 k-points, 720-point k-mesh for the density and further k-points of its own for the field's response): 13 min on 16 vCPUs (Intel Xeon).", "Together these used 4.2 vCPU-hours."]}}